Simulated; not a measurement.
{"formula": "HgAl2O4", "space_group": "I-4", "property": "relaxed structure and formation energy", "method": {"name": "r²SCAN", "program": "dft", "known_error": "On oxides and halides in our tests, it missed measured formation enthalpies by 0.07 eV per atom and volumes by 1% on average. Its competing phases and elements may have used any of our builds. Put on one zero, their energies agreed within 0.13 meV per atom in nine of ten, but about one magnetic run in fifty ended in another state."}, "notes": ["A learned potential took the relaxation's first steps, and DFT finished it. No distortion of lower symmetry was looked for, except any that an order of spins or orbitals brings, so the crystal may be unstable against one.", "The values with spin–orbit coupling rest on a further run, with no atom moved. All the others leave it out.", "The hull is built from a list of measured and predicted phases of these elements, in the same method. Most of those were relaxed by a learned potential and then loosely by DFT, which in a few left the potential's cell as it was.", "A label such as Al1 counts that element's sites, in the structure's order.", "The formation energy is relative to solid Hg, fcc Al and O₂ molecules.", "The gap in r²SCAN is typically 20 to 30% too narrow, by our tests."], "values": {"formation_energy_eV_per_atom": -2.377, "energy_above_hull_meV_per_atom": 101, "cohesive_energy_eV_per_atom": 5.09, "band_gap_eV": 1.97, "gap_is_direct": false, "least_direct_gap_eV": 2.54, "density_g_per_cm3": 5.51, "volume_Å3_per_atom": 13.71, "magnetic_order": "none", "formation_energy_with_spin_orbit_eV_per_atom": -2.375, "band_gap_with_spin_orbit_eV": 1.92, "least_direct_gap_with_spin_orbit_eV": 2.49, "dimensions_of_bonding": 3, "is_polar": false, "nearest_neighbours_Å": {"Al–O": 1.75, "Hg–O": 2.28}, "neighbours": {"Hg": "4 O at 2.28 Å [HgO₄, with angles of 101 and 128°]", "Al1": "4 O at 1.76 Å [AlO₄ tetrahedron]", "Al2": "4 O at 1.75 Å [AlO₄ tetrahedron]", "O": "2 Al at 1.75 and 1.76 Å (129° apart) and 1 Hg at 2.28 Å"}, "shortest_distances_of_other_pairs_Å": {"Hg–Al": 3.17, "Al–Al": 3.17}, "lowest_mixture_of_other_formulas": [{"formula": "Al2O3", "space_group": "R-3c", "share_of_atoms": 0.714, "formation_energy_eV_per_atom": -3.308, "structure_is_from": "the Materials Project"}, {"formula": "HgO", "space_group": "Pnma", "share_of_atoms": 0.286, "formation_energy_eV_per_atom": -0.403, "structure_is_from": "the Materials Project"}], "energy_above_that_mixture_meV_per_atom": 101}, "structure": {"cell": {"a": 4.871, "c": 8.087}, "sites": [["Hg", "2a", 0, 0, 0], ["Al", "2b", 0, 0, 0.5], ["Al", "2c", 0, 0.5, 0.25], ["O", "8g", 0.1566, 0.2543, 0.3771]], "relaxed_in": "r²SCAN", "before_relaxation": {"source": "a calculated one from the Open Quantum Materials Database", "space_group": "I-4", "cell": {"a": 4.88, "c": 8.103}, "sites": [["Hg", "2a", 0, 0, 0], ["Al", "2b", 0, 0, 0.5], ["Al", "2c", 0, 0.5, 0.25], ["O", "8g", 0.1587, 0.2515, 0.3753]]}}, "notes_on_the_results": {"notes": ["Through its 4 O, Hg shares corners with 8 Al. Through its 4 O, each Al shares corners with 4 Hg and 4 Al (Al–O–Al 129°).", "Another structure of this formula, one from the Materials Project in space group Fd-3m, lies 1 meV per atom above the crystal, which counts as a tie, and its volume is about 21% smaller.", "No moments survive from a start with parallel spins.", "The band gap is indirect, from the zone-boundary point k = (0.5, 0, 0.5) to Γ. The least direct gap lies at Γ. Here k is in the reciprocal axes of the conventional cell."]}, "run_times": {"relaxation_and_ground_state": ["The learned potential PET-MAD, first guess at the structure, which DFT may not use (7 atoms): 13 s on 4 vCPUs (AMD EPYC).", "r²SCAN single point, 3 runs (7 atoms): from 6 s (4×4×4 k-mesh) to 17 s (432 k-points) on 4 vCPUs (Intel Xeon), summing to 33 s.", "r²SCAN relaxation (7 atoms, 5×5×5 k-mesh, 5 steps): 10 s on 4 vCPUs (Intel Xeon).", "r²SCAN single point with band energies, 2 runs (7 atoms, 5×5×5 k-mesh): 9 s (bands at 10 k-points) and 20 s (bands at 88 k-points) on 4 vCPUs (Intel Xeon).", "r²SCAN+SOC single point with band energies (7 atoms, 4×4×4 k-mesh, bands at 10 k-points): 14 s on 4 vCPUs (Intel Xeon).", "Together these used 6.6 vCPU-minutes."]}}